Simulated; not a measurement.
{"material": "amorphous Si₈₉Ge₁₁ oxide", "family": "silicate glasses and oxynitrides", "design": {"base": "Si", "second": "Ge", "second_percent": 11, "third": null, "third_percent": 0, "fourth": null, "fourth_percent": 0, "nitrogen": 0}, "nominal_atomic_percent": {"Ge": 3.67, "O": 66.67, "Si": 29.67}, "method": "One cell of this glass, which learned potentials quenched from the melt and DFT then relaxed. One cell's values scatter about the glass's. Springs kept the hot anions from pairing. So fast a quench leaves more disorder than a real glass has, and the composition may really crystallise or unmix. VASP then calculated the cells in r²SCAN+rVV10 at one k-point, without spin. A cell counts as relaxed if no force is over 0.15 eV/Å. A learned potential proposes how the ions follow a strain or a field, and directions in which it slides are pinned. That can leave one cell's modulus a fifth too high. The moduli are Voigt's averages, an upper bound. Neighbours are counted within 1.32 times the cation's usual distance to its three nearest anions, and their means are over the cations. The mean bond length averages each kind of bond's median. The formation energy is from the elements' crystals and molecules, whose runs had their own cutoff and k-meshes, with no correction. The electrons' responses are plain r²SCAN's. The spectrum is of independent electrons on a finer mesh, with the empty bands raised by HSE06's shift. Tauc's line is fitted where α is 30,000 to 100,000 per cm, and no gap is given where it ends well below the cells' lowest transitions. The index is at 633 nm, from ε∞ in a finite field, with that spectrum's dispersion.", "check_against_measurements": {"summary": "Against measurements on dense films and bulk glasses of oxides and oxynitrides, this method's mean error, and its root-mean-square error in a change, were: density 1% low and 5% (45 cases); Young's modulus 18% low and 21% (29 cases); index 1% high and 3% (34 cases); dielectric constant κ 3% low and 37% (76 cases); Tauc gap 13% low and 23% (31 cases, and 1 with no value). Over amorphous materials of all sorts, they were 1% high and 2% for 50 bond lengths, and 1% high and 13% for 53 coordination numbers. No formation energy or thermal conductivity was compared.", "properties": {"density": {"bar": "met", "least_change_taken_as_resolved": "12%"}, "Young's modulus": {"bar": "missed, with an error in a change of 21% (23% among films), against a bar of 11% and 64% for predicting no change", "least_change_taken_as_resolved": "26%"}, "refractive index": {"bar": "missed, with an error in a change of 4.1% among films, against a bar of 3.5% and 19% for predicting no change", "least_change_taken_as_resolved": "7%"}, "dielectric constant κ": {"bar": "missed, with an error in a change of 37% (45% among films), against a bar of 15% and 90% for predicting no change", "least_change_taken_as_resolved": "45%"}, "Tauc gap": {"bar": "missed, with an error in a change of 23%, against a bar of 9% and 39% for predicting no change", "least_change_taken_as_resolved": "26%"}, "mean bond length": {"bar": "missed, with an error in a change of 2.7% among films, against a bar of 2% and 22% for predicting no change", "least_change_taken_as_resolved": "4%"}, "mean coordination number": {"bar": "missed, with an error in a change of 13% (15% among films), against a bar of 10% and 69% for predicting no change", "least_change_taken_as_resolved": "17%"}}}, "atoms_in_the_cell": {"Ge": 3, "O": 66, "Si": 30}, "density_g_per_cm3": 2.401, "youngs_modulus_gpa": 70.206, "mean_coordination": 4.0, "mean_bond_length_angstrom": 1.63, "formation_energy_ev_per_atom": -2.858, "static_dielectric_constant": 4.008, "refractive_index": 1.486, "bulk_modulus_gpa": 32.928, "shear_modulus_gpa": 30.667, "electronic_dielectric_constant": 2.183, "hse06_gap_between_levels_at_gamma_ev": 6.412, "failures": [], "structure_from_the_learned_potential": {"cubic_cell_side_angstrom": 11.388, "positions_angstrom": {"Ge": [[0.771, 6.953, 5.335], [8.925, 6.447, 10.61], [1.212, 10.881, 7.165]], "O": [[10.296, 9.314, 10.404], [6.232, 9.332, 7.268], [9.674, 0.179, 4.634], [10.838, 7.928, 4.765], [8.283, 10.201, 8.769], [0.266, 0.707, 6.333], [0.059, 9.602, 7.22], [5.07, 6.596, 3.365], [8.1, 6.021, 0.696], [0.434, 8.79, 2.563], [4.143, 5.488, 1.147], [2.663, 7.289, 2.323], [1.227, 3.267, 2.555], [11.334, 3.992, 9.841], [6.22, 5.04, 5.266], [9.883, 7.028, 2.456], [10.583, 4.185, 7.28], [10.567, 6.824, 11.118], [7.046, 4.482, 10.074], [2.963, 2.482, 4.398], [9.742, 8.058, 8.163], [4.039, 0.349, 2.635], [9.022, 2.964, 9.192], [0.791, 7.986, 9.229], [1.286, 8.204, 0.223], [7.683, 0.039, 2.914], [2.642, 10.035, 6.609], [1.748, 0.192, 8.678], [4.7, 6.159, 10.121], [1.41, 0.669, 2.209], [8.386, 2.917, 0.378], [8.442, 2.549, 3.039], [2.219, 4.791, 10.847], [4.658, 9.241, 5.128], [6.665, 7.58, 5.201], [4.591, 3.821, 10.301], [3.658, 2.793, 1.836], [2.32, 7.807, 5.077], [6.77, 0.489, 7.347], [9.289, 5.515, 9.178], [10.544, 2.004, 1.59], [7.638, 5.939, 3.282], [0.535, 6.902, 7.038], [9.027, 1.606, 6.633], [5.907, 10.806, 9.579], [3.005, 1.534, 6.893], [6.817, 3.083, 6.96], [0.287, 5.3, 4.934], [8.063, 7.891, 10.105], [9.287, 9.396, 3.263], [2.12, 2.797, 9.063], [4.944, 0.952, 0.264], [6.931, 1.545, 4.923], [1.615, 3.66, 6.359], [3.079, 4.916, 3.433], [2.659, 9.82, 1.591], [7.391, 10.032, 5.057], [5.662, 5.135, 7.923], [10.796, 2.749, 5.102], [6.017, 2.035, 2.444], [6.742, 1.86, 9.97], [9.673, 4.514, 2.082], [4.264, 3.716, 6.302], [2.407, 10.323, 4.095], [1.264, 2.345, 0.088], [4.211, 1.257, 9.181]], "Si": [[3.799, 5.09, 11.023], [11.333, 8.135, 7.873], [4.674, 1.525, 1.74], [2.598, 11.028, 2.651], [6.396, 6.293, 4.26], [0.764, 2.037, 1.601], [2.784, 1.441, 8.509], [9.066, 8.938, 9.361], [3.024, 9.313, 5.213], [9.273, 2.992, 1.736], [8.52, 10.581, 4.015], [10.294, 1.283, 5.663], [6.78, 10.527, 8.235], [3.749, 6.118, 2.572], [7.241, 1.539, 3.34], [2.954, 2.86, 5.973], [1.771, 8.487, 1.706], [0.031, 8.111, 10.641], [5.753, 4.241, 6.58], [5.586, 4.905, 9.51], [10.086, 4.153, 8.826], [6.21, 9.066, 5.656], [7.416, 1.668, 6.469], [0.094, 3.994, 5.925], [1.387, 3.481, 10.322], [2.753, 3.38, 3.064], [8.805, 5.88, 2.158], [5.453, 0.889, 10.121], [10.449, 8.295, 3.245], [7.799, 3.035, 10.261]]}}, "structure_relaxed_by_dft": {"cubic_cell_side_angstrom": 11.354, "positions_angstrom": {"Ge": [[0.776, 6.924, 5.31], [8.886, 6.417, 10.557], [1.213, 10.845, 7.141]], "O": [[10.271, 9.273, 10.394], [6.228, 9.289, 7.259], [9.65, 0.175, 4.603], [10.812, 7.913, 4.744], [8.269, 10.19, 8.755], [0.272, 0.715, 6.312], [0.064, 9.561, 7.156], [5.079, 6.567, 3.361], [8.077, 5.999, 0.692], [0.441, 8.795, 2.545], [4.125, 5.47, 1.155], [2.666, 7.278, 2.351], [1.202, 3.263, 2.552], [11.279, 3.986, 9.806], [6.22, 5.008, 5.249], [9.882, 7.014, 2.421], [10.543, 4.157, 7.235], [10.54, 6.77, 11.051], [7.023, 4.486, 10.045], [2.949, 2.454, 4.377], [9.71, 8.041, 8.142], [4.028, 0.358, 2.655], [8.982, 2.948, 9.155], [0.8, 7.978, 9.19], [1.299, 8.133, 0.227], [7.646, 0.057, 2.897], [2.656, 10.009, 6.605], [1.723, 0.187, 8.668], [4.673, 6.164, 10.099], [1.402, 0.665, 2.207], [8.348, 2.912, 0.383], [8.416, 2.561, 3.047], [2.195, 4.793, 10.815], [4.659, 9.213, 5.111], [6.67, 7.549, 5.2], [4.572, 3.819, 10.276], [3.625, 2.792, 1.819], [2.33, 7.774, 5.076], [6.738, 0.487, 7.337], [9.241, 5.502, 9.11], [10.498, 1.975, 1.582], [7.651, 5.917, 3.281], [0.521, 6.859, 7.011], [9.004, 1.592, 6.612], [5.883, 10.759, 9.569], [2.987, 1.512, 6.874], [6.807, 3.081, 6.974], [0.278, 5.281, 4.891], [8.024, 7.869, 10.07], [9.248, 9.368, 3.227], [2.108, 2.802, 9.026], [4.93, 0.94, 0.283], [6.897, 1.551, 4.923], [1.612, 3.653, 6.323], [3.07, 4.902, 3.444], [2.667, 9.797, 1.578], [7.372, 10.009, 5.04], [5.628, 5.139, 7.898], [10.763, 2.735, 5.053], [5.985, 2.067, 2.455], [6.708, 1.856, 9.942], [9.674, 4.499, 2.06], [4.261, 3.685, 6.283], [2.392, 10.285, 4.093], [1.255, 2.343, 0.084], [4.189, 1.251, 9.164]], "Si": [[3.774, 5.087, 10.996], [11.298, 8.105, 7.837], [4.653, 1.532, 1.748], [2.591, 10.995, 2.653], [6.406, 6.266, 4.254], [0.751, 2.028, 1.594], [2.763, 1.433, 8.493], [9.04, 8.918, 9.345], [3.027, 9.28, 5.209], [9.245, 2.981, 1.733], [8.489, 10.553, 3.987], [10.266, 1.277, 5.633], [6.76, 10.492, 8.225], [3.747, 6.101, 2.583], [7.21, 1.555, 3.341], [2.946, 2.837, 5.95], [1.781, 8.462, 1.701], [0.043, 8.065, 10.608], [5.741, 4.227, 6.567], [5.561, 4.913, 9.486], [10.042, 4.137, 8.777], [6.205, 9.034, 5.645], [7.393, 1.665, 6.467], [0.09, 3.976, 5.881], [1.369, 3.482, 10.285], [2.728, 3.372, 3.057], [8.804, 5.862, 2.143], [5.428, 0.877, 10.104], [10.426, 8.282, 3.222], [7.766, 3.028, 10.231]]}}, "run_times": ["melt and quench on the learned potential PET-MAD-S 1.6 (with VASP's single points, to correct its pressure), 6 runs (99 to 102 atoms): 4,852 to 7,692 s each on 4 vCPUs (AMD EPYC).", "r²SCAN+rVV10 relaxation in VASP, 6 runs (99 to 102 atoms): 429 to 1,337 s each on 16 vCPUs (AMD EPYC, Intel Xeon).", "r²SCAN response to a field in VASP, 4 runs (99 to 102 atoms): 747 to 2,047 s each on 16 vCPUs (AMD EPYC, Intel Xeon).", "r²SCAN+rVV10 force constants in VASP, 4 runs (99 to 102 atoms): 870 to 1,333 s each on 16 vCPUs (AMD EPYC, Intel Xeon).", "r²SCAN+rVV10 elastic constants in VASP, 6 runs (99 to 102 atoms): 1,480 to 2,246 s each on 16 vCPUs (AMD EPYC, Intel Xeon).", "HSE06 levels in VASP, 4 runs (99 to 102 atoms): 151 to 197 s each on 16 vCPUs (AMD EPYC, Intel Xeon).", "r²SCAN optical spectrum in VASP, 4 runs (99 to 102 atoms): 364 to 738 s each on 16 vCPUs (AMD EPYC, Intel Xeon).", "r²SCAN response to a field in VASP (again, by damped steps, as the Born charges had missed their sum rule), 2 runs (99 to 102 atoms): 1,596 to 3,075 s each on 16 vCPUs (AMD EPYC)."]}